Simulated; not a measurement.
{"formula": "MnNbF6", "space_group": "Fm-3m", "property": "refractive index and optical absorption", "method": {"name": "r²SCAN+U by independent particles, moved to HSE06's gap, without excitons, local fields, phonons or spin–orbit coupling", "program": "dft", "known_error": "We have no test on magnets, and in our tests on 54 other crystals with direct gaps over 1.2 eV, it missed the refractive index measured below the gap by 3% on average."}, "notes": ["The onsets share the error of HSE06's gap. In our tests on 44 magnetic insulators of 3d metals, HSE06 missed the measured gap, mostly an edge of absorption, by 0.7 eV on average, and was usually too wide.", "The remaining notes are on the crystal's structure and ground state.", "r²SCAN+U can choose the wrong magnetic order, or give one to a crystal that really has none."], "caution": "Some of these results are doubtful; see the notes after them.", "values": {"refractive_index_at_long_wavelengths": 1.46, "electronic_permittivity": 2.15, "refractive_index_at_589_nm": 1.48, "abbe_number": null, "onset_of_direct_absorption_at_1_per_μm_eV": 5.09, "onset_above_band_gap_eV": 2.83, "onset_of_direct_absorption_at_10_per_μm_eV": 5.14, "direct_absorption_at_589_nm_per_μm": 0, "efficiency_of_an_ideal_solar_cell_0.5_μm_thick_by_direct_absorption_percent": 0.5}, "structure": {"cell": {"a": 8.187}, "sites": [["Mn", "4a", 0, 0, 0], ["Nb", "4b", 0.5, 0.5, 0.5], ["F", "24e", 0.2576, 0, 0]], "relaxed_in": "r²SCAN+U (U = 1.7 eV on Mn)", "starting_structure": "a calculated one from the Materials Cloud three-dimensional crystals database, as copied in the data set Massive Atomic Diversity"}, "ground_state": {"method": "r²SCAN+U", "program": "dft", "energy_above_hull_meV_per_atom": 7, "magnetic_order": "antiferromagnetic"}, "notes_on_the_results": {"notes": ["Every transition is moved up by 1.57 eV, which makes the least direct gap 2.27 eV, as in HSE06. That is also its band gap, to within 0.02 eV.", "The transition across r²SCAN+U's least direct gap is forbidden or nearly so: its Kane energy 2|p|²/m is under 0.01 eV. No transition at that point up to 3.0 eV higher has a mean Kane energy of 1 eV.", "Direct absorption that is under 1 per μm, but can still matter in a thick piece, begins at the least direct gap of 2.27 eV.", "Some polarisation reaches 1 per μm at 5.09 eV, but from 5.47 to 6.12 eV none does, and only at 6.19 eV do they all.", "Up to 9 eV, the mean ε₂, smoothed, has 5 peaks, of which the lowest in energy and the most prominent are 0.65 at 5.2 eV, 0.54 at 6.2 eV, 0.70 at 6.7 eV and 2.4 at 8.5 eV.", "The mean index rises by 0.0103 from 656 to 486 nm, for an Abbe number of 46.3, which doesn't count, since the crystal absorbs at or near those wavelengths.", "Sunlight (AM1.5G) offers 9.7 mA/cm² above the band gap of 2.26 eV, of which a film 500 nm thick on a mirror, with no reflection at its front, absorbs 0.3. With only the radiative loss of a perfect absorber with that gap, a film's efficiency would be 0.5%. That is as uncertain as the absorption near the edge.", "The shift exceeds the gap that it corrects, so the strength of the absorption near the edge is uncertain. Where that absorption is strong, the index is uncertain too, even at long wavelengths. In a magnet one shift for all transitions is crude, and those within an ion's own shell, which colour many such crystals, are missing. Its magnetic order, with its orbitals, has less symmetry than the given structure, and so adds to any difference between polarisations. Domains, or warmth, would average that part out.", "The order of its spins splits polarisations that the given structure makes alike, so the spread of the onsets is unsure, and the birefringence may owe something to that order.", "A weaker band lies below the main absorption, and the onset at 1 per μm may be either's.", "The remaining notes are on the crystal's structure and ground state.", "The crystal lies 7 meV per atom above another structure of this formula, a measured one (COD 1507759) in space group R-3.", "A distortion to a lower symmetry shifts atoms by up to 0.05 Å, which is averaged out in the structure that is given.", "The crystal has moments on Nb, which has no U, and in our tests on such compounds the gap in r²SCAN+U was typically a third of HSE06's."]}, "run_times": {"this_property": ["HSE06 single point (16 atoms, 32 k-points, spin-polarised): 60 s on 16 vCPUs (AMD EPYC).", "r²SCAN+U single point with independent-particle optics, 2 runs (16 atoms, 150 k-points, spin-polarised): 39 s (1 k-point for the optics, 42 empty bands) and 21 min (76 empty bands) on 4 vCPUs.", "Together these used 1.7 vCPU-hours."]}}